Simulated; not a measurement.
{"material": "perovskite CaHfO₃, stress-free", "wanted": "its permittivity, soft modes and gap, as a capacitor's dielectric", "series": ["perovskite AHfO₃, stress-free: A changes", "perovskite CaMO₃, stress-free: M changes"], "method": "Plane-wave PAW DFT in VASP 6.6.1 (a patched build, r10), at 0 K and without spin, in a neutral periodic cell, Ca₄Hf₄O₁₂. It has a cutoff of 600 eV, mostly the GW potentials, a correction for Pulay stress, and 16 k-points, moved a quarter of a step off Γ. The learned potential PET-MAD searched for distortions from 34 shaken starts, and PBEsol relaxed its lowest minimum. Each functional relaxed the atoms and the lattice itself, and went on downhill wherever a vibration at Γ was unstable, alone or with a strain, whose stiffness was taken from the learned potential. So only distortions with this cell's period were tried. Force constants are by central differences: along all 57 directions in PBEsol, and along the soft and polar ones (9 in r²SCAN+rVV10 and 10 in the LDA) in the others, with PBEsol's between the rest. Optical permittivities and Born charges are by perturbation theory, which VASP doesn't have for meta-GGAs. So each permittivity that is labelled r²SCAN+rVV10 has that functional's structure and forces, but PBEsol's optical part and Born charges on that structure. For fields of 1 MV/cm, the atoms are relaxed at fixed strain under the field's forces on their zero-field Born charges, with the symmetry that the field leaves. Gaps are on a finer mesh through Γ. A hybrid's is for the r²SCAN+rVV10 structure, as PBEsol's gap there plus the hybrid's change from it on a coarse mesh. The dielectric-dependent hybrid is PBE0 with its share of exact exchange set to 1 over PBEsol's mean optical permittivity there.", "definitions": "Permittivities are relative and at fixed strain, for one domain with classical ions at 0 K, and have no part from moving walls, hopping defects or carriers. a, b and c are the conventional axes of the ideal perovskite structure, as this cell deforms them. Where it shears them, values along a, b and c are along the three perpendicular directions that lie nearest to them. A mean is a third of the trace. A numerical range is for every force constant being 0.1 eV/Å² stiffer or softer, and a permittivity is given as over a value where a direction that carries a dipole is too flat to resolve. The permittivity between two fields is the change in electric displacement over the change in field, each applied to the relaxed cell. An axis's soft mode is the lowest transverse vibration that gives at least a tenth of the ions' permittivity along it, or else the one that gives most. Where several give about a tenth, a slight change in the forces can change which that is. A negative frequency is an imaginary one. A polar distortion is one that allows a polarisation which the ions on their ideal sites wouldn't, and may be only a dopant's off-centring. Shifts are from the nearest ideal sites, less the anions' mean shift. Their polarisation has no part from the electrons, and includes that of the atoms that move around a dopant or vacancy, which isn't ferroelectricity. Space groups hold within 0.012 Å, and coordinations are Hoppe's effective ones. A cell's framework is the bonds of the cations on Hf's sites, up to 1.3 times each one's mean length. The cell counts as its phase while it keeps most of the ideal framework's bonds, gains few others, and keeps roughly its shape, so it may be tilted, distorted, or rebuilt around a dopant.", "known_errors": ["Against measurements, where the first method is judged by marks that were set beforehand. In these checks alone, a cell with any polar distortion counts as having a 1/ε of 0, since none of the measured crystals is ferroelectric.", "1/ε of zirconates, hafnates, scandates and like perovskites at room temperature, in r²SCAN+rVV10, PBEsol and the LDA: 22 values are off by a mean 10%, 13% and 11%, or with signs −2.5%, −8% and −2.3% (mark 20%). That passes.", "1/ε between undoped oxides or their axes, in r²SCAN+rVV10, PBEsol and the LDA: 20 changes are off by 23%, 24% and 26% of their mean size (mark 50%); the sign is right in 20, 20 and 20 of 20 (mark 80%). That passes. Scored again afterwards, with each polar cell's own permittivity: 20 changes are off by 24%, 26% and 26% of their mean size; the sign is right in 20, 19 and 20 of 20.", "The permittivity in a field has no check against measurements for such oxides.", "Undoped oxides' soft modes at room temperature, in r²SCAN+rVV10, PBEsol and the LDA: 11 values are off by a mean 17%, 27% and 15%, or with signs −14%, −27% and −9% (mark 15%). That misses.", "Undoped oxides' lattice constants at room temperature, in r²SCAN+rVV10, PBEsol and the LDA: 12 values are off by a mean 0.2%, 0.3% and 1.2%, or with signs −0.2%, −0.3% and −1.2% (mark 0.5%). That passes.", "Undoped oxides' optical permittivity, which for the first method is PBEsol's on its structure, in r²SCAN+rVV10, PBEsol and the LDA: 7 values are off by a mean 15%, 16% and 15%, or with signs 15%, 16% and 15% (mark 10%). That misses.", "Undoped oxides' gaps, mostly optical ones, in HSE06, the dielectric-dependent hybrid, r²SCAN+rVV10, PBEsol and the LDA: 18 values are off by a mean 8%, 6%, 29%, 42% and 40%, or with signs −2.6%, 3.0%, −29%, −42% and −40% (mark 10%); 11 changes are off by 38%, 20%, 38%, 48% and 43% of their mean size (mark 50%); the sign is right in 10, 11, 10, 9 and 10 of 11 (mark 80%). That passes.", "A ferroelectric cell's permittivity is that of one frozen domain. So a dopant or strain that makes it more polar can lower it here, and yet raise it at room temperature, by bringing the Curie point nearer. No such permittivity has a check against measurements.", "A finer k-mesh moved a soft mode's force constant by up to 0.1 eV/Å² in rutile, anatase and SrTiO₃, which is about 3% of a permittivity of 100, and 30% of one of 1,000. Equivalent axes can differ by as much. Four cases were repeated whole on finer meshes, which moved their gaps by under 1%.", "In the first 63 repeats in Quantum ESPRESSO, with other potentials, PBEsol's 1/ε differed by a median 3%. Soft crystals differed more: KTaO₃'s permittivity was about 330 here and 2,500 there, and BaO's 109 and 75.", "The learned potential slightly favours polar forms. Of the first 135 cells that were searched again from another seed, two ended lower, by 1 and 4 meV per formula unit. "], "static_permittivity_along_a_b_c": {"r²SCAN+rVV10": [23.4, 23.4, 34.7], "PBEsol": [25.5, 25.5, 40.9], "LDA": [23.9, 23.9, 38.6]}, "mean_static_permittivity": {"r²SCAN+rVV10": 27.2, "PBEsol": 30.6, "LDA": 28.8}, "optical_permittivity_along_a_b_c": {"PBEsol on the r²SCAN+rVV10 structure": [4.46, 4.46, 4.39], "PBEsol": [4.46, 4.46, 4.39], "LDA": [4.5, 4.5, 4.42]}, "along c (the most polarisable axis in PBEsol)": {"static_permittivity's_numerical_range": {"r²SCAN+rVV10": [33.1, 36.6], "PBEsol": [38.3, 44.0], "LDA": [36.3, 41.4]}, "permittivity_between_fields_of_±1_MV_per_cm": {"r²SCAN+rVV10": 34.5, "PBEsol": 40.8, "LDA": 38.3}, "polarisation_gained_in_each_field_uC_per_cm2": {"r²SCAN+rVV10": [2.96, 2.96], "PBEsol": [3.52, 3.52], "LDA": [3.31, 3.31]}, "energy_stored_in_each_field_J_per_cm3": {"r²SCAN+rVV10": [1.47, 1.47], "PBEsol": [1.76, 1.76], "LDA": [1.65, 1.65]}}, "soft_mode_along_a_b_c_per_cm": {"r²SCAN+rVV10": [192, 192, 91], "PBEsol": [181, 181, 84], "LDA": [186, 186, 86]}, "its_share_of_the_ions'_permittivity": {"r²SCAN+rVV10": [0.26, 0.26, 0.21], "PBEsol": [0.27, 0.27, 0.28], "LDA": [0.27, 0.27, 0.29]}, "the_cell's_lowest_and_highest_optical_vibration_per_cm": {"PBEsol": [83, 790]}, "gap_eV": {"r²SCAN+rVV10": 5.05, "PBEsol": 4.45, "LDA": 4.42, "HSE06": 6.17, "dielectric-dependent hybrid": 6.69}, "dielectric-dependent_hybrid's_share_of_exact_exchange": 0.225, "space_group": {"r²SCAN+rVV10": "Pnma", "PBEsol": "Pnma", "LDA": "Pnma"}, "a_b_c_A": {"r²SCAN+rVV10": [3.98, 3.98, 3.971], "PBEsol": [3.978, 3.978, 3.969], "LDA": [3.942, 3.942, 3.931]}, "angles_deg": {"r²SCAN+rVV10": [90.0, 90.0, 91.9], "PBEsol": [90.0, 90.0, 91.9], "LDA": [90.0, 90.0, 92.0]}, "volume_per_formula_unit_A3": {"r²SCAN+rVV10": 62.87, "PBEsol": 62.78, "LDA": 61.05}, "mean_polar_shift_of_Hf_along_a_b_c_A": {"r²SCAN+rVV10": [0.0, 0.0, 0.0], "PBEsol": [0.0, 0.0, 0.0], "LDA": [0.0, 0.0, 0.0]}, "mean_angle_at_the_anions_that_join_octahedra_deg": {"r²SCAN+rVV10": 146.1, "PBEsol": 145.7, "LDA": 144.9}, "what_explains_them_in_r²SCAN+rVV10": {"by_element": {"Ca": {"mean_bond_A": 2.443, "shortest_bond_A": 2.317, "coordination": 6.4, "largest_shift_A": 0.3, "mean_PBEsol_born_charge_along_a_b_c_e": [2.45, 2.45, 2.36]}, "Hf": {"mean_bond_A": 2.079, "shortest_bond_A": 2.076, "coordination": 6.0, "largest_shift_A": 0.0, "mean_PBEsol_born_charge_along_a_b_c_e": [5.63, 5.63, 5.55]}, "O": {"largest_shift_A": 0.62, "mean_PBEsol_born_charge_along_a_b_c_e": [-2.69, -2.69, -2.64]}}, "framework's_bonds": {"ideal": 24, "lost": 0, "new": 0}, "valence_edge": {"over_the_mean_potential_at_the_oxygen_cores_eV": 121.49, "elements'_shares": {"O": 0.94, "Hf": 0.05}}, "conduction_edge": {"over_the_mean_potential_at_the_oxygen_cores_eV": 126.54, "elements'_shares": {"Hf": 0.84, "Ca": 0.08, "O": 0.08}}}, "second_code": {"method": "PBEsol in Quantum ESPRESSO 7.5, with PseudoDojo's norm-conserving potentials at 100 Ry, on VASP's PBEsol structure and k-points. It has its own optical permittivity, Born charges and forces, with the ions free only along VASP's responses to fields. A negative inverse means that this structure is unstable there.", "1000_over_each_principal_static_permittivity": {"VASP": [24.5, 38.7, 39.7], "Quantum ESPRESSO": [24.6, 37.0, 38.0]}, "mean_optical_permittivity": {"VASP": 4.44, "Quantum ESPRESSO": 4.39}, "its_pressure_less_VASP's_GPa": -1.8}, "wholly_in_r²SCAN+rVV10": {"method": "The same structure and force constants, with r²SCAN+rVV10's own optical permittivity and Born charges, from finite fields on a k-mesh of their own. In tests in PBEsol, such meshes made the optical permittivity 2 to 3% too low.", "static_permittivity_along_a_b_c": [22.6, 22.6, 33.7], "optical_permittivity_along_a_b_c": [4.09, 4.09, 4.01]}, "r²SCAN+rVV10_structure": {"cell_A": [[3.915, 3.915, 0.0], [4.044, -4.044, 0.0], [0.0, 0.0, -7.942]], "fractional_positions": {"Ca": "0.0131 0.9489 0.5000; 0.9869 0.0511 0.0000; 0.4869 0.4489 0.5000; 0.5131 0.5511 0.0000", "Hf": "0.0000 0.5000 0.7500; 0.0000 0.5000 0.2500; 0.5000 0.0000 0.7500; 0.5000 0.0000 0.2500", "O": "0.8950 0.5388 0.5000; 0.1050 0.4612 0.0000; 0.1979 0.2006 0.6945; 0.6050 0.0388 0.5000; 0.1979 0.2006 0.3055; 0.3950 0.9612 0.0000; 0.3021 0.7006 0.6945; 0.3021 0.7006 0.3055; 0.6979 0.2994 0.8055; 0.8021 0.7994 0.8055; 0.6979 0.2994 0.1945; 0.8021 0.7994 0.1945"}}, "run_times": ["a search with the learned potential PET-MAD, 4 runs (10 to 20 atoms): 25 to 227 s each on 16 vCPUs (Intel Xeon).", "PBEsol permittivity and Born charges by perturbation theory in Quantum ESPRESSO (20 atoms): 1,523 s on 16 vCPUs (AMD EPYC).", "PBEsol forces on displaced atoms in Quantum ESPRESSO, 3 runs (20 atoms): 344 to 410 s each on 16 vCPUs (AMD EPYC).", "a relaxation with the learned potential PET-MAD (20 atoms): 33 s on 8 vCPUs (Intel Xeon)."]}